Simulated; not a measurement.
{"fragment": "C2H2", "formula": "C2H2", "face": "Ni(111)", "about": "Part of a network of reactions for the thermal atomic layer deposition of Ni on itself. The slab was cut from the crystal at rev-vdW-DF2's lattice (a = 3.497 Å), and is 6.1 Å thick, with its lowest 50% of atoms held. It's a magnet in rev-vdW-DF2, with up to 0.7 μB on an atom, and the learned potentials that proposed its structures take no spin. In rev-vdW-DF2's tests of this slab with Cl, CO and an adatom, a finer k-mesh than the energies' moved an energy of adsorption by up to 0.01 eV (0.8%), a wider cell (where the site was the same) by 0.007 eV (0.4%), and more held layers by 0.01 eV (0.6%), where the percentages are of those energies' mean size. r²SCAN+rVV10 makes the clean slab a stronger magnet than rev-vdW-DF2 does (0.81 μB an atom against 0.65), and can stand apart on it: counted from CH₄ and H₂, it puts a C atom 0.48 eV higher, against at most 0.13 on the pure metals without spin.", "method": "Plane-wave PAW DFT. rev-vdW-DF2 made the structures and vibrations, from starts that learned potentials proposed, and r²SCAN+rVV10, optB88-vdW and RPBE are single points on those structures. optB88-vdW is close kin to rev-vdW-DF2, so their agreement shows little, and RPBE has no dispersion, so it binds large fragments too weakly. A star marks what is adsorbed. Each fragment is alone in its cell on a clean face, where a film that grows is crowded and rough. Energies are electronic, with no zero-point energy unless they say so. The slab is Ni64, with its lowest 32 atoms held, in a cell of 0.85 nm² by 22.5 Å, with a dipole correction. Its k-mesh is 2×2 shifted for structures and 3×3 shifted for energies, which are extrapolated from a Gaussian smearing of 0.2 eV. Each energy had a search for lower electronic states. rev-vdW-DF2's also tested for a magnet, and the other methods have spin only where it found one. Free molecules and solids were relaxed in rev-vdW-DF2 too, in cells and meshes of their own, and each method has one cutoff for them and the slab. Atoms count as bonded within 1.22 times the sum of their covalent radii plus 0.1 Å, and hollows of different stacking aren't told apart. Wavenumbers are with the slab held still, so by the reduced mass the stretch of a bond to one of its atoms is too low, by up to about half where that atom is much the lighter.", "search": "The learned potential PET-MAD relaxed 40 starts, which were made by docking it at random sites. It then tried 16 changes to the lowest. Another learned potential relaxed 96 more starts. DFT relaxed 1 of the proposed structures.", "known_errors": ["Against 9 binding energies of H, O and small molecules on Ru, Rh and Ir, derived from measurements, the mean absolute error was 0.33 eV (29% of the mean size) in rev-vdW-DF2, 0.49 (43%) in r²SCAN+rVV10, 0.33 (29%) in optB88-vdW and 0.29 (25%) in RPBE. In rev-vdW-DF2, all of them were too strong. RPBE's error is mostly that of NH₃ and two alkanes, which it binds too weakly or not at all. In rev-vdW-DF2, 7 differences between them of over 0.2 eV (0.61 on average) were 25% off, and 100% had the right sign. So rev-vdW-DF2 missed our pass mark (0.2 eV and 25%, with differences under 50% off and 85% right in sign). Trends between faces are barely tested. No measured case had a halogen, a precursor or a large ligand, or was on Mo or a compound.", "A random 75 early fragments were searched again, about three times as hard and from another seed. In rev-vdW-DF2 that found a state over 0.1 eV lower (3% of a mean formation energy) in 6 of them, by at most 0.8 eV. The larger ones among them had had about 50 to 65 starts on PET-MAD, where later ones have 112."], "adsorption_energy_eV": {"reaction": "C2H2(g) → C2H2*", "rev-vdW-DF2": -2.83, "r²SCAN+rVV10": -2.99, "optB88-vdW": -2.65, "RPBE": -1.99, "range": "1.00 eV, 38% of their mean size (0.34 eV without RPBE)", "signs": "agree"}, "formation_energy_eV": {"reaction": "2 CH4(g) → C2H2* + 3 H2(g)", "rev-vdW-DF2": 1.68, "r²SCAN+rVV10": 1.92, "optB88-vdW": 1.78, "RPBE": 2.55, "range": "0.87 eV, 44% of their mean size (0.24 eV without RPBE)", "signs": "agree"}, "desorption": {"about": "Whole, by detailed balance with an ideal gas, assuming that every collision sticks with no barrier, on 15 sites a nm². It may react sooner. The adsorbate's atoms vibrate harmonically on a rigid slab, with imaginary modes and those under 50 cm⁻¹ raised to that, which understates the entropy of what is loosely bound.", "°C": [200, 300, 400], "rev-vdW-DF2_zero_point_change_on_adsorbing_eV": 0.06, "free_energy_of_adsorption_at_10_Pa_eV": {"rev-vdW-DF2": [-1.6, -1.34, -1.09], "r²SCAN+rVV10": [-1.76, -1.51, -1.25], "optB88-vdW": [-1.42, -1.16, -0.91], "RPBE": [-0.76, -0.51, -0.25]}, "log10_rate_constant_per_s": {"rev-vdW-DF2": [-12.8, -7.6, -4.0], "r²SCAN+rVV10": [-14.6, -9.1, -5.3], "optB88-vdW": [-10.9, -6.1, -2.7], "RPBE": [-3.9, -0.3, 2.2], "range": [10.7, 8.8, 7.5], "range_without_RPBE": [3.7, 3.0, 2.6]}}, "in_rev-vdW-DF2": {"bonded": "C to 3 Ni (×2)", "bonds_to_the_slab_Å": {"C1–Ni(s)": [1.95, 2.01, 2.01], "C3–Ni(s)": [1.95, 2.01, 2.01]}, "own_bonds_Å": {"C1–H2": 1.1, "C1–C3": 1.4, "C3–H4": 1.1}, "bader_charge_e": -0.58, "bader_charges_e": {"C1": -0.37, "H2": 0.08, "C3": -0.38, "H4": 0.08}, "work_function_eV": {"clean": 5.33, "with_it": 4.85}, "d_band_centre_of_the_bonded_atoms_when_clean_eV": -1.46, "moment_of_the_cell_μB": {"clean": 41.45, "with_it": 40.06}, "largest_move_of_a_slab_atom_Å": 0.13, "wavenumbers_cm-1": "267 277 305 438 474 704 814 855 1057 1200 2963 2975", "structure_Å": "C1 0.00 0.00 1.40; H2 0.00 0.59 2.33; C3 0.00 -1.40 1.40; H4 0.00 -1.99 2.33; Ni(s) -1.34 -0.70 0.07; Ni(s) 1.34 -0.70 0.07; Ni(s) 0.00 1.42 0.06; Ni(s) 0.00 -2.82 0.06"}, "run_times": ["a search for a fragment's poses with the learned potential PET-MAD (68 atoms): 101 s on 16 vCPUs (AMD EPYC).", "relaxations with a learned potential, and not DFT (68 atoms): 6 s on one shared H100.", "rev-vdW-DF2 relaxation of a slab, 2 runs (64 to 68 atoms): 78 to 100 s each on 16 vCPUs (AMD EPYC).", "rev-vdW-DF2 single point on a slab, with a search for lower electronic states, 3 runs (64 to 68 atoms): 145 to 186 s each on 16 vCPUs (AMD EPYC, Intel Xeon).", "r²SCAN+rVV10 single point on a slab, with a search for lower electronic states, 2 runs (64 to 68 atoms): 376 to 550 s each on 16 vCPUs (AMD EPYC, Intel Xeon).", "optB88-vdW single point on a slab, with a search for lower electronic states, 2 runs (64 to 68 atoms): 158 to 187 s each on 16 vCPUs (AMD EPYC).", "RPBE single point on a slab, with a search for lower electronic states, 2 runs (64 to 68 atoms): 316 to 395 s each on 16 vCPUs (Intel Xeon).", "rev-vdW-DF2 force constants of an adsorbate by finite differences in the DFT code (68 atoms): 568 s on 16 vCPUs (Intel Xeon)."]}